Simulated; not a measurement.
{"formula": "PdSnS3", "space_group": "C2/m", "property": "electric field gradients and quadrupole couplings", "method": {"name": "r²SCAN+rVV10", "program": "dft", "known_error": "In our tests on 74 crystals, 83 quadrupole couplings of various elements lay typically 10% from the measured ones, and within 25% four times in five, though small ones can be far off."}, "notes": ["The gradients are for atoms at rest. Vzz is the tensor's principal value of largest size. A coupling is the size of eQVzz/h, for the isotope's tabulated quadrupole moment Q (Stone, IAEA, INDC(NDS)-0833, 2021). A site's number counts its element's sites in the structure's order.", "Spin–orbit coupling is left out, which can move the gradients at and beside Sn. In our tests it moved some heavy elements' by next to nothing, and Bi's in Bi₂Se₃ by over half.", "The remaining notes are on the crystal's structure and ground state.", "The gap in r²SCAN+rVV10 is typically 20 to 30% too narrow, by our tests."], "caution": "Some of these results are doubtful; see the notes after them.", "values": {"sites": {"Pd": {"Vzz_1e21_V_per_m2": null}, "Sn": {"Vzz_1e21_V_per_m2": -1.08, "asymmetry": 0.95}, "S1": {"Vzz_1e21_V_per_m2": -17.2, "asymmetry": 0.08, "Vzz_axis": "at 90° to its shortest bond (to Sn)", "isotope": "33S", "quadrupole_coupling_size_MHz": 28.9, "highest_NQR_line_MHz": 14.5}, "S2": {"Vzz_1e21_V_per_m2": 8.09, "asymmetry": 0.64, "Vzz_axis": "towards a neighbouring Sn", "isotope": "33S", "quadrupole_coupling_size_MHz": 13.6, "highest_NQR_line_MHz": 7.23}, "S3": {"Vzz_1e21_V_per_m2": 7.78, "asymmetry": 0.78, "Vzz_axis": "towards a neighbouring Sn", "isotope": "33S", "quadrupole_coupling_size_MHz": 13.1, "highest_NQR_line_MHz": 7.15}}}, "structure": {"cell": {"a": 14.735, "b": 3.595, "c": 9.247, "beta": 107.76}, "sites": [["Pd", "4i", 0.1193, 0, 0.4732], ["Sn", "4i", 0.4127, 0, 0.1864], ["S", "4i", 0.1324, 0, 0.9915], ["S", "4i", 0.3184, 0, 0.3606], ["S", "4i", 0.4154, 0, 0.6992]], "relaxed_in": "r²SCAN+rVV10", "starting_structure": "a guess, made by putting other elements into another crystal's structure, and relaxing or resizing it with learned potentials"}, "ground_state": {"method": "r²SCAN+rVV10", "program": "dft", "energy_above_hull_meV_per_atom": 88, "magnetic_order": "none"}, "notes_on_the_results": {"notes": ["In 10²¹ V/m², Vzz comes out as −5.56 (asymmetry 0.53) at Pd. That isn't given as a value, since it's what is left of large parts that cancel, on which our codes have disagreed.", "By Löwdin's projections, S1's p orbital along the axis of Vzz holds 1.82 electrons, and the two across it 1.37 each on average; S2's p orbital along the axis of Vzz holds 1.36 electrons, and the two across it 1.57 each on average; S3's p orbital along the axis of Vzz holds 1.35 electrons, and the two across it 1.57 each on average. These counts move charge from anions to cations, so they compare only between sites with like neighbours, and to about 0.03 electron. In our tests such counts followed large changes of a gradient, but not always those of about 10%.", "Where the asymmetry is near 1, Vzz's sign and axis say little."]}, "run_times": {"this_property": ["r²SCAN+rVV10 single point with electric field gradients (10 atoms, 180 k-points): 7 s on 16 vCPUs (AMD EPYC).", "r²SCAN+rVV10 single point (10 atoms, 180 k-points): 11 s on 16 vCPUs (AMD EPYC).", "Together these used 4.8 vCPU-minutes."]}}